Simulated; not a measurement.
{"material": "Pt₃Si on AlN(10-10)", "family": "contacts to nitride semiconductors", "design": {"semiconductor": "AlN", "face": "(10-10)", "contact": "Pt3Si"}, "name": "Pt₃Si on AlN(10-10)", "semiconductor": "AlN", "semiconductor_face": "(10-10)", "contact": "Pt3Si", "contact_structure": "cementite type", "contact_space_group": "Pnma", "spin": "none, so any magnetic order is left out", "terminating_element": null, "segregated_element": null, "method": "Periodic cells of alternating semiconductor and contact, each with two interfaces and its own orientation of the contact, which takes the strain. The learned potential PET-MAD chose each cell's endings and arrangement. Our DFT code then relaxed all but the semiconductor's middle in r²SCAN (PAW, 480 eV). A barrier joins r²SCAN's Fermi level to the bulk's HSE06 band edges through the electrostatic potential in that middle, with spin–orbit coupling in the valence edge. It and the interface energy are means of the cell's two interfaces. The interface energy is against the bulk semiconductor and the strained contact, whose strain energy is the learned potential's, at the chemical potentials given, which are in the middle of any range that is left free, and against the pure element for any added atoms. That with no reservoir has each cell at the potentials that favour it least, of those that the two crystals allow. A relaxation has settled once its forces are under 0.12 eV/Å and the next step promises under 0.03 eV, or once they are under 0.35 eV/Å and two steps have gained under 0.03 eV.", "check_against_measurements": {"summary": "This method failed its comparison with measurements on such contacts. Against published electron barriers of 13 contacts on GaN and AlN, it was 1.16 eV off (root mean square), though studies of n-type and p-type layers differ by more than that among themselves. Within one study, the difference between two contacts was 1.00 eV off, which is worse than the 0.42 eV of predicting none. AlGaN₂, BN, most compounds and interface energies are unchecked. That comparison came before the search was made to favour stoichiometric faces, and a rerun of most of its cases was still worse than predicting none. The calculated gaps of GaN and AlN are 3.15 and 5.61 eV, against a measured 3.43 (Liu et al., MRS Proceedings) and 6.02 (Physical Review B 82, 075208, 2010). So these values are this method's, and aren't known to be a real contact's.", "properties": {}}, "notes": ["with one cell, the barrier is that of the arrangement found, and another search could give a different one", "every interface is clean and at 0 K; the search lets the outer 3 to 4 Å of each crystal mix, which for a reactive metal can take up most or all of the contact, as that may be only 11 Å thick", "the search is short and can miss the lowest arrangement, and the barriers have no image lowering or band bending", "the k-mesh is shifted to leave out the zone's centre, so states at a band's very edge aren't sampled; a negative barrier means that the Fermi level lies in the band, and its size is rough", "VASP supplied the band edges' small steps from the k-mesh to the true extrema, and the spin–orbit shift", "in choosing the cells, any more or less N than a stoichiometric face has was priced at whichever end of the semiconductor's range of chemical potentials favours it least"], "electron_barrier_eV": 2.6, "hole_barrier_eV": 3.01, "hse06_band_gap_eV": 5.61, "interface_energy_J_per_m2": 1.6, "interface_energy_with_no_reservoir_J_per_m2": 1.93, "values_are": "means over the cells", "cells_without_a_result": 0, "barrier_standard_error_eV": 0.52, "barrier_standard_error_is": "from the difference between a cell's two interfaces", "chemical_potentials_against_the_elements_eV": {"Al": -1.63, "N": -1.63, "Pt": -0.36, "Si": -1.07}, "cells": [{"contact_face": "(010)", "contact_strains_percent": [4.8, -5.9], "area_angstrom2": 61.8, "formula": "Al72N72Pt53Si20", "electron_barrier_eV": 2.6, "hole_barrier_eV": 3.01, "interface_energy_J_per_m2": 1.6, "rough_electron_barriers_at_the_semiconductors_upper_and_lower_faces_from_the_field_in_its_middle_eV": [3.12, 2.07], "k_mesh": [4, 4, 1], "largest_force_eV_per_angstrom": 0.082, "relaxation_settled": true, "thickest_mixed_layer_angstrom": 0.0, "contact_atoms": 73, "contact_atoms_over_3.6_angstrom_from_the_semiconductors": 53, "structure_from_the_learned_potential": {"lattice_angstrom": [[3.106, 4.974, 0.0], [-9.318, 4.974, 0.0], [-0.784, 0.554, 42.68]], "species": ["Pt", "Pt", "Pt", "Pt", "Pt", "Pt", "Pt", "Pt", "Pt", "Si", "Pt", "Pt", "Pt", "Pt", "Si", "Si", "Si", "Si", "N", "Al", "Al", "Al", "Al", "N", "N", "N", "N", "N", "Al", "Al", "N", "Al", "N", "Al", "Al", "N", "N", "Al", "N", "Al", "N", "Al", "N", "N", "N", "N", "Al", "Al", "Al", "Al", "Al", "N", "Al", "N", "Al", "N", "Al", "N", "Al", "N", "Al", "N", "Al", "N", "Al", "N", "Al", "N", "Al", "N", "Al", "N", "Al", "N", "Al", "N", "Al", "N", "Al", "N", "Al", "N", "Al", "N", "Al", "N", "Al", "N", "Al", "N", "Al", "N", "Al", "N", "Al", "N", "Al", "N", "Al", "N", "Al", "N", "Al", "N", "Al", "N", "Al", "N", "Al", "N", "Al", "N", "Al", "N", "Al", "N", "Al", "N", "Al", "N", "Al", "N", "Al", "N", "Al", "N", "Al", "N", "Al", "N", "Al", "Al", "Al", "N", "Al", "N", "N", "N", "Al", "N", "N", "Al", "N", "Al", "Al", "N", "Al", "N", "Al", "N", "Al", "N", "N", "Al", "N", "N", "Al", "N", "N", "Al", "Al", "Al", "Si", "Si", "Pt", "Pt", "Pt", "Pt", "Pt", "Pt", "Si", "Pt", "Pt", "Pt", "Pt", "Pt", "Pt", "Si", "Si", "Pt", "Pt", "Si", "Si", "Pt", "Pt", "Pt", "Pt", "Pt", "Pt", "Pt", "Pt", "Pt", "Pt", "Pt", "Pt", "Si", "Si", "Si", "Si", "Pt", "Pt", "Pt", "Pt", "Pt", "Pt", "Pt", "Pt", "Pt", "Pt", "Si", "Si", "Pt", "Pt", "Si", "Si", "Pt", "Pt"], "cartesian_positions_angstrom": [[-1.199, 0.902, -16.352], [-0.171, 3.748, -16.359], [-5.648, 3.778, -16.074], [-2.938, 4.676, -15.932], [-5.35, 9.091, -15.84], [-0.919, 6.571, -15.897], [-7.567, 7.577, -14.615], [-1.84, 2.811, -14.384], [-4.58, 6.968, -14.29], [-4.406, 4.518, -14.101], [-6.679, 5.044, -13.696], [-0.111, 0.606, -13.655], [0.337, 5.175, -13.643], [-2.297, 5.664, -13.465], [-6.052, 8.267, -13.076], [0.022, 2.911, -13.001], [-3.498, 2.413, -12.874], [-2.926, 7.86, -12.901], [-6.184, 8.126, -11.3], [-6.247, 5.037, -11.264], [-3.072, 4.956, -11.248], [-0.002, 0.156, -11.241], [-0.001, 4.991, -11.218], [-3.165, 3.002, -11.206], [-0.005, 3.059, -11.218], [-3.088, 8.076, -11.154], [-4.655, 5.572, -10.389], [-7.758, 5.619, -10.317], [-4.664, 7.464, -10.338], [-7.733, 7.498, -10.338], [1.543, 5.567, -10.3], [-1.572, 2.47, -10.301], [-1.553, 5.516, -10.267], [-1.58, 7.408, -10.231], [-4.66, 4.986, -8.531], [-4.667, 8.057, -8.563], [1.561, 3.091, -8.556], [-7.763, 4.989, -8.517], [-1.558, 3.064, -8.53], [1.554, 4.985, -8.492], [-4.661, 3.087, -8.507], [-1.554, 4.954, -8.468], [-6.208, 5.574, -7.644], [-3.117, 5.574, -7.632], [0.007, 0.597, -7.629], [-0.002, 5.565, -7.613], [0.009, 2.491, -7.622], [-6.211, 7.472, -7.625], [-3.119, 7.472, -7.612], [-3.108, 2.487, -7.599], [-3.11, 4.988, -5.818], [-3.105, 3.091, -5.833], [0.002, 4.981, -5.809], [0.002, 3.085, -5.844], [-6.211, 4.99, -5.824], [-3.11, 8.064, -5.84], [0.002, 0.013, -5.818], [-6.212, 8.06, -5.845], [-4.659, 2.501, -4.931], [-1.553, 5.576, -4.931], [-1.553, 2.501, -4.931], [1.553, 5.576, -4.931], [-4.659, 7.475, -4.931], [-4.659, 5.576, -4.931], [1.553, 2.501, -4.931], [-7.765, 5.576, -4.931], [-1.553, 4.988, -3.138], [-1.553, 3.089, -3.138], [1.553, 4.988, -3.138], [1.553, 3.089, -3.138], [-4.659, 4.988, -3.138], [-4.659, 3.089, -3.138], [-7.765, 4.988, -3.138], [-4.659, 8.062, -3.138], [-3.106, 2.501, -2.242], [0.0, 5.576, -2.242], [0.0, 2.501, -2.242], [0.0, 0.602, -2.242], [-3.106, 7.475, -2.242], [-3.106, 5.576, -2.242], [-6.212, 7.475, -2.242], [-6.212, 5.576, -2.242], [0.0, 4.988, -0.448], [0.0, 3.089, -0.448], [0.0, 0.014, -0.448], [-6.212, 8.062, -0.448], [-3.106, 4.988, -0.448], [-3.106, 3.089, -0.448], [-6.212, 4.988, -0.448], [-3.106, 8.062, -0.448], [-1.553, 2.501, 0.448], [1.553, 5.576, 0.448], [1.553, 2.501, 0.448], [-7.765, 5.576, 0.448], [-4.659, 2.501, 0.448], [-1.553, 5.576, 0.448], [-4.659, 7.475, 0.448], [-4.659, 5.576, 0.448], [1.553, 4.988, 2.242], [1.553, 3.089, 2.242], [-7.765, 4.988, 2.242], [-4.659, 8.062, 2.242], [-1.553, 4.988, 2.242], [-1.553, 3.089, 2.242], [-4.659, 4.988, 2.242], [-4.659, 3.089, 2.242], [0.0, 2.501, 3.138], [0.0, 0.602, 3.138], [-6.212, 7.475, 3.138], [-6.212, 5.576, 3.138], [-3.106, 2.501, 3.138], [0.0, 5.576, 3.138], [-3.106, 7.475, 3.138], [-3.106, 5.576, 3.138], [0.0, 0.014, 4.931], [-6.212, 8.062, 4.931], [-6.212, 4.988, 4.931], [-3.106, 8.062, 4.931], [0.0, 4.988, 4.931], [0.0, 3.089, 4.931], [-3.106, 4.988, 4.931], [-3.106, 3.089, 4.931], [1.552, 2.504, 5.831], [-7.767, 5.578, 5.837], [-4.661, 7.479, 5.822], [-4.658, 5.58, 5.826], [-1.55, 2.496, 5.825], [1.554, 5.57, 5.842], [-4.658, 2.499, 5.815], [-1.553, 5.574, 5.828], [-4.656, 4.991, 7.606], [-1.55, 4.977, 7.608], [-7.77, 4.996, 7.628], [-4.656, 3.093, 7.608], [1.56, 4.984, 7.637], [-4.662, 8.068, 7.621], [-1.546, 3.078, 7.63], [1.546, 3.085, 7.641], [-3.104, 7.477, 8.481], [-6.202, 5.585, 8.512], [-3.099, 5.581, 8.51], [-3.11, 2.486, 8.485], [-0.01, 5.564, 8.524], [-6.211, 7.484, 8.52], [0.001, 2.486, 8.541], [0.002, 0.593, 8.568], [-6.223, 4.993, 10.286], [-3.104, 8.077, 10.275], [-3.084, 4.986, 10.282], [-3.113, 3.113, 10.275], [0.006, 4.967, 10.312], [-6.206, 8.067, 10.334], [-0.016, 3.087, 10.37], [-6.201, 9.952, 10.394], [-7.729, 5.6, 11.183], [1.527, 5.589, 11.154], [-4.641, 7.518, 11.195], [-4.627, 5.561, 11.171], [-1.558, 5.623, 11.186], [-1.597, 2.48, 11.192], [-4.662, 2.58, 11.184], [-7.75, 7.476, 11.263], [-4.842, 5.284, 12.906], [-1.372, 5.498, 12.953], [-7.161, 5.234, 13.234], [1.014, 5.416, 13.235], [-2.36, 3.19, 13.464], [-4.714, 7.629, 13.604], [-7.527, 7.874, 13.689], [-5.046, 2.947, 13.578], [-0.306, 2.031, 14.026], [-3.127, 5.537, 14.553], [-6.171, 9.833, 15.008], [-0.523, 4.159, 15.206], [-6.612, 4.16, 15.679], [-5.897, 6.86, 15.838], [-2.116, 1.474, 15.831], [-4.998, 5.034, 17.172], [-0.484, 2.702, 17.15], [-2.995, 3.898, 16.817], [-8.056, 6.128, 17.261], [-5.477, 8.757, 17.168], [-0.933, 6.642, 17.194], [-3.234, 6.746, 17.048], [1.426, 4.132, 17.158], [-6.639, 4.077, 18.62], [-2.026, 1.793, 18.703], [-5.702, 6.92, 18.736], [-0.949, 4.631, 18.64], [-1.666, 7.189, 19.509], [-6.357, 9.694, 19.402], [-3.78, 4.992, 19.438], [0.809, 2.617, 19.533], [-4.048, 7.387, 20.976], [0.619, 4.914, 21.026], [-1.749, 5.294, 20.986], [-6.444, 7.847, 20.93], [-5.358, 4.082, 20.998], [-0.757, 1.601, 20.992], [-7.201, 5.57, 20.886], [-2.601, 3.065, 21.103], [-3.831, 5.079, 22.551], [0.83, 2.488, 22.515], [-1.76, 7.07, 22.659], [-6.253, 9.649, 22.51], [-5.815, 6.957, 23.154], [-1.071, 4.371, 23.252], [-6.603, 4.222, 23.193], [-1.965, 1.53, 23.367], [-5.08, 5.111, 24.779], [-0.38, 2.443, 24.918], [-3.277, 3.481, 24.754], [-7.762, 6.126, 24.948], [-5.48, 8.783, 24.76], [-0.888, 6.171, 24.8], [-3.731, 7.135, 24.905], [1.408, 4.071, 24.806]]}, "structure_relaxed_in_r2scan": {"lattice_angstrom": [[3.106, 4.974, 0.0], [-9.318, 4.974, 0.0], [-0.708, 0.576, 42.721]], "species": ["Pt", "Pt", "Pt", "Pt", "Pt", "Pt", "Pt", "Pt", "Pt", "Si", "Pt", "Pt", "Pt", "Pt", "Si", "Si", "Si", "Si", "N", "Al", "Al", "Al", "Al", "N", "N", "N", "N", "N", "Al", "Al", "N", "Al", "N", "Al", "Al", "N", "N", "Al", "N", "Al", "N", "Al", "N", "N", "N", "N", "Al", "Al", "Al", "Al", "Al", "N", "Al", "N", "Al", "N", "Al", "N", "Al", "N", "Al", "N", "Al", "N", "Al", "N", "Al", "N", "Al", "N", "Al", "N", "Al", "N", "Al", "N", "Al", "N", "Al", "N", "Al", "N", "Al", "N", "Al", "N", "Al", "N", "Al", "N", "Al", "N", "Al", "N", "Al", "N", "Al", "N", "Al", "N", "Al", "N", "Al", "N", "Al", "N", "Al", "N", "Al", "N", "Al", "N", "Al", "N", "Al", "N", "Al", "N", "Al", "N", "Al", "N", "Al", "N", "Al", "N", "Al", "N", "Al", "N", "Al", "Al", "Al", "N", "Al", "N", "N", "N", "Al", "N", "N", "Al", "N", "Al", "Al", "N", "Al", "N", "Al", "N", "Al", "N", "N", "Al", "N", "N", "Al", "N", "N", "Al", "Al", "Al", "Si", "Si", "Pt", "Pt", "Pt", "Pt", "Pt", "Pt", "Si", "Pt", "Pt", "Pt", "Pt", "Pt", "Pt", "Si", "Si", "Pt", "Pt", "Si", "Si", "Pt", "Pt", "Pt", "Pt", "Pt", "Pt", "Pt", "Pt", "Pt", "Pt", "Pt", "Pt", "Si", "Si", "Si", "Si", "Pt", "Pt", "Pt", "Pt", "Pt", "Pt", "Pt", "Pt", "Pt", "Pt", "Si", "Si", "Pt", "Pt", "Si", "Si", "Pt", "Pt"], "cartesian_positions_angstrom": [[-1.264, 0.881, -16.378], [-0.275, 3.74, -16.423], [-5.708, 3.78, -16.114], [-2.988, 4.578, -15.98], [-5.382, 9.06, -15.859], [-0.954, 6.555, -15.936], [-7.622, 7.675, -14.566], [-1.831, 2.786, -14.38], [-4.527, 7.05, -14.262], [-4.486, 4.602, -14.17], [-6.751, 4.992, -13.673], [-0.14, 0.621, -13.648], [0.282, 5.231, -13.612], [-2.364, 5.591, -13.496], [-6.053, 8.284, -13.077], [-0.004, 2.944, -12.986], [-3.524, 2.468, -12.896], [-2.826, 7.848, -12.885], [-6.174, 8.142, -11.282], [-6.243, 5.033, -11.271], [-3.063, 4.978, -11.258], [0.009, 0.157, -11.25], [0.009, 5.012, -11.221], [-3.159, 3.029, -11.195], [-0.001, 3.08, -11.197], [-3.07, 8.085, -11.128], [-4.652, 5.584, -10.377], [-7.75, 5.631, -10.304], [-4.653, 7.469, -10.356], [-7.724, 7.506, -10.35], [1.556, 5.584, -10.288], [-1.57, 2.483, -10.317], [-1.542, 5.536, -10.253], [-1.565, 7.422, -10.234], [-4.656, 4.996, -8.551], [-4.662, 8.062, -8.554], [1.565, 3.099, -8.546], [-7.759, 4.996, -8.532], [-1.555, 3.072, -8.521], [1.56, 4.994, -8.507], [-4.654, 3.096, -8.49], [-1.55, 4.964, -8.484], [-6.204, 5.578, -7.636], [-3.113, 5.578, -7.625], [0.012, 0.603, -7.621], [0.004, 5.569, -7.605], [0.013, 2.498, -7.633], [-6.208, 7.478, -7.635], [-3.115, 7.478, -7.622], [-3.102, 2.493, -7.605], [-3.11, 4.99, -5.828], [-3.104, 3.092, -5.823], [0.002, 4.983, -5.818], [0.002, 3.085, -5.836], [-6.21, 4.992, -5.834], [-3.11, 8.064, -5.831], [0.002, 0.015, -5.828], [-6.211, 8.06, -5.838], [-4.659, 2.501, -4.931], [-1.553, 5.576, -4.931], [-1.553, 2.501, -4.931], [1.553, 5.576, -4.931], [-4.659, 7.475, -4.931], [-4.659, 5.576, -4.931], [1.553, 2.501, -4.931], [-7.765, 5.576, -4.931], [-1.553, 4.988, -3.138], [-1.553, 3.089, -3.138], [1.553, 4.988, -3.138], [1.553, 3.089, -3.138], [-4.659, 4.988, -3.138], [-4.659, 3.089, -3.138], [-7.765, 4.988, -3.138], [-4.659, 8.062, -3.138], [-3.106, 2.501, -2.242], [0.0, 5.576, -2.242], [0.0, 2.501, -2.242], [0.0, 0.602, -2.242], [-3.106, 7.475, -2.242], [-3.106, 5.576, -2.242], [-6.212, 7.475, -2.242], [-6.212, 5.576, -2.242], [0.0, 4.988, -0.448], [0.0, 3.089, -0.448], [0.0, 0.014, -0.448], [-6.212, 8.062, -0.448], [-3.106, 4.988, -0.448], [-3.106, 3.089, -0.448], [-6.212, 4.988, -0.448], [-3.106, 8.062, -0.448], [-1.553, 2.501, 0.448], [1.553, 5.576, 0.448], [1.553, 2.501, 0.448], [-7.765, 5.576, 0.448], [-4.659, 2.501, 0.448], [-1.553, 5.576, 0.448], [-4.659, 7.475, 0.448], [-4.659, 5.576, 0.448], [1.553, 4.988, 2.242], [1.553, 3.089, 2.242], [-7.765, 4.988, 2.242], [-4.659, 8.062, 2.242], [-1.553, 4.988, 2.242], [-1.553, 3.089, 2.242], [-4.659, 4.988, 2.242], [-4.659, 3.089, 2.242], [0.0, 2.501, 3.138], [0.0, 0.602, 3.138], [-6.212, 7.475, 3.138], [-6.212, 5.576, 3.138], [-3.106, 2.501, 3.138], [0.0, 5.576, 3.138], [-3.106, 7.475, 3.138], [-3.106, 5.576, 3.138], [0.0, 0.014, 4.931], [-6.212, 8.062, 4.931], [-6.212, 4.988, 4.931], [-3.106, 8.062, 4.931], [0.0, 4.988, 4.931], [0.0, 3.089, 4.931], [-3.106, 4.988, 4.931], [-3.106, 3.089, 4.931], [1.551, 2.504, 5.841], [-7.766, 5.578, 5.825], [-4.662, 7.478, 5.831], [-4.657, 5.58, 5.817], [-1.549, 2.496, 5.834], [1.554, 5.571, 5.83], [-4.66, 2.499, 5.823], [-1.554, 5.574, 5.818], [-4.657, 4.994, 7.614], [-1.552, 4.98, 7.613], [-7.769, 4.999, 7.632], [-4.659, 3.095, 7.602], [1.558, 4.988, 7.642], [-4.664, 8.072, 7.616], [-1.547, 3.081, 7.623], [1.546, 3.089, 7.636], [-3.107, 7.483, 8.495], [-6.2, 5.589, 8.499], [-3.1, 5.588, 8.501], [-3.112, 2.492, 8.495], [-0.014, 5.57, 8.508], [-6.213, 7.488, 8.534], [-0.0, 2.492, 8.556], [0.003, 0.599, 8.544], [-6.232, 4.997, 10.292], [-3.113, 8.082, 10.275], [-3.087, 4.993, 10.289], [-3.122, 3.124, 10.257], [0.009, 4.978, 10.313], [-6.207, 8.075, 10.327], [-0.014, 3.099, 10.363], [-6.201, 9.963, 10.39], [-7.732, 5.619, 11.152], [1.531, 5.612, 11.111], [-4.649, 7.515, 11.206], [-4.636, 5.567, 11.157], [-1.555, 5.642, 11.173], [-1.604, 2.493, 11.197], [-4.665, 2.588, 11.185], [-7.749, 7.479, 11.272], [-4.855, 5.302, 12.911], [-1.346, 5.503, 12.947], [-7.161, 5.235, 13.246], [1.024, 5.448, 13.23], [-2.284, 3.205, 13.464], [-4.664, 7.62, 13.604], [-7.452, 7.91, 13.675], [-4.987, 2.95, 13.568], [-0.228, 2.07, 14.053], [-3.109, 5.515, 14.524], [-6.185, 9.909, 15.031], [-0.479, 4.17, 15.234], [-6.644, 4.176, 15.688], [-5.827, 6.851, 15.859], [-2.144, 1.509, 15.806], [-4.989, 5.01, 17.156], [-0.473, 2.706, 17.164], [-2.971, 3.93, 16.85], [-8.038, 6.159, 17.242], [-5.493, 8.769, 17.187], [-0.903, 6.668, 17.23], [-3.202, 6.754, 17.035], [1.441, 4.164, 17.17], [-6.648, 4.1, 18.621], [-2.006, 1.792, 18.714], [-5.666, 6.906, 18.749], [-0.925, 4.637, 18.625], [-1.745, 7.169, 19.529], [-6.398, 9.644, 19.422], [-3.794, 4.967, 19.464], [0.788, 2.559, 19.532], [-4.108, 7.404, 20.996], [0.572, 4.883, 21.014], [-1.781, 5.262, 21.001], [-6.497, 7.801, 20.95], [-5.377, 4.058, 21.025], [-0.785, 1.567, 21.003], [-7.236, 5.519, 20.904], [-2.631, 3.028, 21.104], [-3.846, 5.094, 22.517], [0.819, 2.455, 22.528], [-1.774, 7.065, 22.647], [-6.319, 9.61, 22.506], [-5.833, 6.943, 23.204], [-1.03, 4.387, 23.272], [-6.61, 4.215, 23.234], [-1.942, 1.555, 23.356], [-5.058, 5.13, 24.779], [-0.387, 2.458, 24.955], [-3.295, 3.49, 24.688], [-7.795, 6.125, 24.961], [-5.491, 8.777, 24.771], [-0.867, 6.195, 24.798], [-3.733, 7.136, 24.925], [1.415, 4.081, 24.843]]}}], "notes_on_the_results": {"notes": ["the search could add or remove atoms at the chemical potentials given, as if from a reservoir, and the interface energy includes what that gained; had the two crystals been their only source, with pure elements left over, the same cells would give 1.93 J/m², or less if those elements reacted in turn"]}, "run_times": ["structure search with the learned potential PET-MAD (217 atoms): 1,082 s on 16 vCPUs (AMD EPYC).", "r²SCAN relaxation in our DFT code (217 atoms): 289 s on 16 vCPUs (AMD EPYC).", "r²SCAN single point in our DFT code (217 atoms): 1,834 s on 16 vCPUs (AMD EPYC)."]}